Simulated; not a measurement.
{"formula": "PaHg", "space_group": "P-6m2", "property": "orbital make-up of the electronic states", "method": {"name": "r²SCAN, with Löwdin's projections of the states", "program": "our DFT code", "known_error": "In our tests on 61 crystals, our DFT code and VASP agreed within 0.05 eV on a centre and 1 point on a share nine times in ten, but another choice of orbitals often changes a share by 10 to 60% of itself, and typically moves a centre by 0.1 eV, or by 0.3 for an early metal's d and 0.7 for a metal's p."}, "notes": ["Our DFT code projects the states on free atoms' orbitals, made orthogonal by Löwdin's method, and our own script averages over energy, so counts and shares are approximate.", "A shell's centre is the mean energy of the middle 80% of its filled states, over all its element's atoms, and its marks are the means around their 10% and 90% points. Its count includes its share of the bonds, so a formally empty shell has one too.", "Energies are from the Fermi level, and states are counted down to −12 eV, or −17 for Pa 6d and Hg 5d. A shell may have gaps between its marks, so its centre is a mean and needn't be a level. Weight in a distant band can pull a mark far out, and the centre too.", "In reality the 5f states of Pa are much changed by spin–orbit coupling and by correlation, which are left out, so their figures are only a rough guide.", "Densities of states are of both spins, and are converged to about 5%, except beside narrow peaks and in dips. Those at the Fermi level are averaged over about 0.1 eV, so beside a steep edge they take in its tail.", "The rest of the states lies in shells that aren't named, such as most elements' outer s, or in no orbital, as between the atoms. Most metals' empty p shells aren't projected on, so their neighbours' counts and shares take in part of that weight.", "The d shell of Pa is wide enough to take in part of the neighbours' states, so its weight in the filled states and at the Fermi level can be too high.", "These states are calculated without spin–orbit coupling, which would split Hg 5d.", "The remaining notes are on the crystal's structure and ground state.", "Few compounds of Pa have been made, so a missing competing phase is likelier than usual.", "DFT can miss strong correlation in the 5f bands of protactinium, so the real states at the Fermi level may be quite different."], "caution": "The crystal's structure or ground state is in some doubt; see the notes after the results.", "structure": {"cell": {"a": 3.165, "c": 5.544}, "sites": [["Pa", "1a", 0, 0, 0], ["Hg", "1d", "1/3", "2/3", 0.5]], "relaxed_in": "r²SCAN", "starting_structure": "a calculated one from the Open Quantum Materials Database"}, "values": {"filled_shells": {"Pa 6d": {"electrons_per_atom": 3.3, "centre_eV": -1.94, "lower_mark_eV": -5.6, "upper_mark_eV": -0.5}, "Pa 5f": {"electrons_per_atom": 1.6, "centre_eV": -0.87, "lower_mark_eV": -2.4, "upper_mark_eV": -0.1}, "Hg 5d": {"electrons_per_atom": 9.9, "centre_eV": -7.58, "lower_mark_eV": -8.3, "upper_mark_eV": -6.9}}, "states_at_the_fermi_level_per_eV_per_atom": 1.45, "mean_states_per_eV_per_atom_in_ranges_from_the_fermi_level": {"−1.5 to 0 eV": 1.1, "−0.3 to 0 eV": 1.08, "0 to 0.3 eV": 2.14, "0 to 1.5 eV": 2.42}, "shares_at_the_fermi_level_percent": {"Pa 5f": 69, "Pa 6d": 22, "Hg 5d": 1, "the rest": 8}, "states_at_the_fermi_level_per_eV_per_atom_of_its_element": {"Pa 6d": 0.63, "Pa 5f": 1.99, "Hg 5d": 0.028}}, "ground_state": {"method": "r²SCAN", "program": "our DFT code", "energy_above_hull_meV_per_atom": 45, "magnetic_order": "none"}, "notes_on_the_results": {"notes": ["Within 1.5 eV of the Fermi level the density of states, per eV and atom and averaged over about 0.1 eV, is highest (2.93) at +1.35 eV. Within 1.5 eV of the Fermi level it is lowest (0.83) at −0.70 eV.", "The remaining notes are on the crystal's structure and ground state.", "Learned potentials relaxed some other structures of this formula and put them higher, and DFT didn't calculate them, so one may still be lower."]}, "run_times": {"this_property": ["Our DFT code, r²SCAN single point with density of states (2 atoms, 1,183 k-points, 6,912-point k-mesh for the density of states): 28 s on 4 vCPUs (Intel Xeon)."]}}